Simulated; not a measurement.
{"subject": "Diffusion of one W adatom on Pt(111) with a quarter monolayer of N", "series": ["Adatoms on Pt(111) with a quarter monolayer of N, in which the adatom changes", "W adatoms on Pt(111), with a quarter monolayer of an adsorbate, in which the adsorbate changes"], "substrate": "The cell has Pt₆₄N₄ and one adatom, in 11.10 × 11.10 Å at 60°, and is 23.6 Å high. It was cut from the fcc crystal (a = 3.926 Å in r²SCAN+rVV10), with close-packed rows along x, and its lowest 32 atoms are held. The added element's arrangement is a chosen model, p(2×2) and begun in the fcc hollows, and wasn't compared with others, such as mixed, clustered or misfitted ones. The clean slab was relaxed in each semilocal method, also from one random shake, which found nothing lower by over 0.02 eV. No other reconstruction was tried, whatever the real face does.", "method": {"r²SCAN+rVV10": "Plane-wave PAW in the DFT code, with a cutoff of 570 eV (the middle of a smooth one), 3 × 3 k-points centred on Γ, Gaussian smearing of 0.15 eV extrapolated to zero, and a dipole correction. Spin is collinear, with a free moment. Each site and saddle is converged to 0.03 eV/Å on DFT's own forces, and each saddle's DFT curvature along its path is negative or nearly zero, unless a doubt says otherwise. Forces had an SCF tolerance of 1e-6 eV an atom, which is looser than the default. Each energy had the default, and the program's search for lower electronic states.", "PBEsol": "Converged in the same way at its own lattice constant (-0.2%), with a cutoff of 510 eV. r²SCAN+rVV10's points didn't give its barriers, so it had a search of its own, from those paths.", "RPBE": "Converged in the same way at its own lattice constant (+1.7%), with a cutoff of 510 eV. Its points began at r²SCAN+rVV10's, and it had no search of its own for other sites or paths.", "search": "The learned potential PET-MAD-S v1.6.0, corrected to this case's 70 r²SCAN+rVV10 points, proposed the structures. From 11 unlike places it found 11 sites and traced 19 paths between sites. Exchange with the surface's atoms isn't covered. Every energy here is DFT's, but which sites a saddle joins, and the stability of each point in other directions, rest on that corrected potential.", "left_out": "The energies have no zero-point or thermal part, and no spin–orbit coupling. The cell is neutral, and the surface has no defects but those named."}, "known_errors": ["No measurement on a strained, capped, alloyed or partly covered metal was compared. Against 87 measured barriers on flat faces, mostly of metals, r²SCAN+rVV10's median error is 26% (0.08 eV), more often too high than too low, which misses our mark of 20%. Between cases that share an adatom or a substrate and differ by over 0.1 eV, it has the right order in 169 of 186 pairs, with a mean error of 47% of the mean difference. The measurements have errors too, and those of different laboratories sometimes differ severalfold. On the 67 that all three have, the median errors are 25% in r²SCAN+rVV10, 26% in PBEsol and 19% in RPBE.", "Against 26 measured adsorption energies of metal atoms, nearly all on metals, r²SCAN+rVV10's median error is 26% (0.53 eV; always guessing the measured median gives 15%), and it binds too strongly in 21. That misses our mark of 10%.", "A harder search from other starts, begun on another potential, was made for 24 random cases of this sort. It changed none of 31 barriers by over 0.03 eV, and 2 more had a value in only one of the searches. Rearranged structures are only met by chance, and it met one over 0.1 eV below the usual search's lowest in 1 of those cases. In one its lowest site was 1.6 eV (20%) higher.", "In 15 random cases on flat metals, two more layers with a finer k-mesh and more vacuum changed barriers by a mean of 0.01 eV (2% of their mean size) and at most 0.03 eV, and adsorption energies by a mean of 0.04 eV (1% or less of their mean size) and at most 0.14 eV. In 1 case the larger cell gave no barrier. In one more the two cells' lowest sites were unlike structures, 2.8 eV apart.", "In 11 random cases on flat metals, a wider cell changed barriers by a mean of 0.01 eV (3% of their mean size) and at most 0.07 eV, and adsorption energies by a mean of 0.04 eV (1% of their mean size) and at most 0.11 eV. In one more the two cells' lowest sites were unlike structures, 1.1 eV apart."], "meanings": "An adsorption energy is from the clean slab and the free atom, and is negative where the atom binds. A barrier for hopping is the highest saddle on the lowest route that was found from the adatom's lowest site to a copy of it, less that site's energy. A structure counts as rearranged, and not as a site, if an atom of the slab has left its place, or if the adatom lies over 2 Å below where it would touch the slab from above (by covalent radii). The capping N isn't counted in that height, so a site may lie between the caps or under them. At a site the N may have moved to the next hollow, but not off the slab.", "doubts": ["Some of these results are doubtful; see the notes after them."], "energies_eV": {"barrier for hopping, in the easiest direction": {"r²SCAN+rVV10": 1.37, "PBEsol": 1.273, "RPBE": 1.155}, "adsorption energy": {"r²SCAN+rVV10": -6.978, "PBEsol": -7.534, "RPBE": -6.335}, "adsorption energy in the rearranged structure": {"r²SCAN+rVV10": -8.013}}, "agreement_between_methods": ["The barrier for hopping spans 0.215 eV among these 3 methods, or 17% of their mean size.", "The adsorption energy spans 1.199 eV among these 3 methods, or 17% of their mean size.", "They agree on the sign of each energy that more than one of them gives."], "routes_in_r²SCAN+rVV10": {"barrier for hopping, in the easiest direction": "Routes of this height span the whole plane. On the corrected potential one of them has 3 moves, of 2.5, 1.2 and 2.5 Å, and advances by (-2.8, 4.8) Å."}, "sites_and_saddles_in_r²SCAN+rVV10": {"lowest site": {"nearest_neighbours_A": "3 N at 1.90, 1 Pt at 2.40", "height_over_the_clean_slab's_outermost_atom_A": 0.73, "most_displaced_atom_of_the_slab": "N, by 1.42 Å, with its neighbours 1 W at 1.90 Å", "adatom's_Bader_charge_e": 1.99, "adatom's_Hirshfeld_moment_muB": 0.0, "change_in_the_work_function_eV": -0.6, "atoms_around_the_adatom_A": "W 0.00 0.00 0.00; N -1.63 -0.94 -0.22; N 1.63 -0.94 -0.22; N 0.00 1.88 -0.22; Pt 0.00 0.00 -2.40; Pt -1.41 -2.39 -1.63; Pt -2.77 -0.02 -1.63; Pt 1.37 2.41 -1.63; Pt 1.41 -2.39 -1.63; Pt 2.77 -0.02 -1.63; Pt -1.37 2.41 -1.63"}, "saddle of the hop": {"energy_over_the_lowest_site_eV": 1.37, "nearest_neighbours_A": "2 N at 1.92, 1 Pt at 2.27, 2 Pt at 2.68", "height_over_the_clean_slab's_outermost_atom_A": 0.5, "most_displaced_atom_of_the_slab": "N, by 1.14 Å, with its neighbours 1 W at 1.92, 1 Pt at 2.01 Å", "adatom's_Bader_charge_e": 1.69, "adatom's_Hirshfeld_moment_muB": 0.0, "change_in_the_work_function_eV": -0.52, "adatom's_rough_share_of_the_motion_along_the_path": 0.76, "atoms_around_the_adatom_A": "W 0.00 0.00 0.00; N -1.39 -1.32 0.14; N 0.45 1.86 0.14; Pt 1.02 -0.59 -1.94; Pt -2.24 -0.39 -1.42; Pt -0.78 2.14 -1.42; Pt -0.78 -2.75 -1.23; Pt 1.99 2.05 -1.24; Pt 2.04 -2.95 -1.41; Pt 3.58 -0.29 -1.41; N 3.50 -2.02 -0.54; Pt 0.79 1.15 -3.90; Pt -0.60 -1.26 -3.90"}, "other site 1": {"energy_over_the_lowest_site_eV": 0.179, "nearest_neighbours_A": "1 N at 1.72, 2 Pt at 2.40", "height_over_the_clean_slab's_outermost_atom_A": 0.73, "most_displaced_atom_of_the_slab": "N, by 1.35 Å, with its neighbours 1 W at 1.72 Å", "adatom's_Bader_charge_e": 1.48, "adatom's_Hirshfeld_moment_muB": 0.0, "change_in_the_work_function_eV": -0.82, "atoms_around_the_adatom_A": "W 0.00 0.00 0.00; N 1.48 -0.85 0.19; Pt 0.71 1.37 -1.83; Pt -0.83 -1.30 -1.83; Pt -2.05 1.18 -1.83; Pt 2.13 -1.23 -1.71; Pt -0.70 3.64 -1.75; Pt -3.51 -1.21 -1.75; Pt 3.43 1.22 -1.93; Pt 0.66 -3.58 -1.93"}, "rearranged structure": {"energy_over_the_lowest_site_eV": -1.035, "nearest_neighbours_A": "1 N at 1.78, 2 N at 1.93, 1 Pt at 2.68", "height_over_the_clean_slab's_outermost_atom_A": 0.11, "most_displaced_atom_of_the_slab": "Pt, by 2.77 Å, with its neighbours 1 Pt at 2.59, 1 Pt at 2.65, 1 Pt at 2.69, 1 Pt at 2.74, 1 Pt at 2.76, 1 Pt at 2.77, 1 Pt at 2.78, 1 W at 2.79, 1 Pt at 2.85, 1 Pt at 2.93 Å", "adatom's_Bader_charge_e": 2.13, "adatom's_Hirshfeld_moment_muB": 0.0, "change_in_the_work_function_eV": -0.08, "atoms_around_the_adatom_A": "W 0.00 0.00 0.00; N -0.69 -0.39 1.60; N 0.30 1.91 -0.02; N 1.80 -0.69 -0.02; Pt -2.24 -1.29 0.73; Pt -0.98 -2.26 -1.32; Pt -2.45 0.28 -1.32; Pt 1.77 -2.26 -1.17; Pt -1.07 2.67 -1.17; Pt 3.13 0.21 -1.12; Pt 1.75 2.61 -1.12; Pt -1.01 -0.58 -3.49; Pt 1.70 -0.58 -3.48; Pt 0.34 1.76 -3.48"}}, "in_the_other_searches": {"PBEsol": {"lowest site": {"nearest_neighbours_A": "3 N at 1.90, 1 Pt at 2.39", "size_of_the_adatom's_moment_muB": 0.0}, "saddle of the easiest hop": {"nearest_neighbours_A": "2 N at 1.93, 1 Pt at 2.27, 2 Pt at 2.67", "size_of_the_adatom's_moment_muB": 0.0}}}, "clean_surface": {"work_function_eV": {"r²SCAN+rVV10": 5.94, "PBEsol": 5.87, "RPBE": 5.65}, "top_layer's_d_band_centre_from_the_Fermi_level_eV": {"r²SCAN+rVV10": {"Pt": -2.73}}}, "free_atom": {"moment_muB": {"r²SCAN+rVV10": 6.0, "PBEsol": 6.0, "RPBE": 6.0}, "note": "Each is that method's lowest state, while the real atom has 4 unpaired electrons (by ASE's table)."}, "notes_on_the_results": {"doubts": ["The search met a structure in which the atom has gone beneath the surface, or displaced or reacted with its atoms, and which is 1.03 eV lower in r²SCAN+rVV10 and 1.01 eV lower in PBEsol. So any barriers are those of a metastable adatom, and the barrier to that structure, which wasn't calculated, may be lower.", "In r²SCAN+rVV10 and PBEsol a path between sites that is lower than the hop leads down into a rearranged structure, on the corrected potential. It wasn't counted as a hop, so the atom may well sink or react before it hops, and no rates are given.", "For the clean slab, the program warned in r²SCAN+rVV10 that it couldn't rule out a lower magnetic state.", "For the lowest site, saddle of the hop, other site 1 and rearranged structure, the program warned in r²SCAN+rVV10 that it couldn't confirm the electronic state as the lowest."]}, "run_times": ["r²SCAN+rVV10 relaxation of a bulk metal in the DFT code (1 atoms): 10 s on 8 vCPUs (AMD EPYC).", "r²SCAN+rVV10 relaxation of a clean slab (68 atoms): 1,307 s on 16 vCPUs (AMD EPYC).", "search for sites and paths on the learned potential PET-MAD-S v1.6.0 (69 atoms): 562 s on 8 vCPUs (Intel Xeon).", "r²SCAN+rVV10 single points that steer the search in the DFT code, 16 runs (69 atoms): 15 to 40 s each on one H100.", "search for sites and paths on the learned potential PET-MAD-S v1.6.0, corrected to the DFT points so far, 6 runs (69 atoms): 880 to 1,352 s each on 8 vCPUs (AMD EPYC, Intel Xeon).", "r²SCAN+rVV10 points that settle a minimum, and its search for lower states, in the DFT code, 5 runs (69 atoms): 102 to 161 s each on one H100.", "r²SCAN+rVV10 points that settle a saddle, and its search for lower states, in the DFT code, 5 runs (69 atoms): 117 to 150 s each on one H100.", "r²SCAN+rVV10 single point of a clean slab, with the search for lower states, in the DFT code (68 atoms): 3,372 s on 16 vCPUs (Intel Xeon).", "r²SCAN+rVV10 states of a free atom in the DFT code (1 atoms): 43 s on 8 vCPUs (AMD EPYC).", "r²SCAN+rVV10 single points for the adatom's vibrations in the DFT code, 2 runs (69 atoms): 29 to 33 s each on one H100.", "PBEsol relaxation of a bulk metal in the DFT code (1 atoms): 7 s on 8 vCPUs (AMD EPYC).", "PBEsol relaxation of a clean slab, 2 runs (68 atoms): 58 to 460 s each on 16 vCPUs (AMD EPYC 9755, Intel Xeon).", "PBEsol single point of a clean slab, with the search for lower states, in the DFT code (68 atoms): 463 s on 16 vCPUs (Intel Xeon).", "PBEsol states of a free atom in the DFT code (1 atoms): 14 s on 8 vCPUs (AMD EPYC).", "PBEsol points that settle a minimum, and its search for lower states, in the DFT code, 3 runs (69 atoms): 49 to 103 s each on one H100.", "PBEsol points that settle a saddle, and its search for lower states, in the DFT code, 4 runs (69 atoms): 43 to 97 s each on one H100.", "PBEsol single points that steer the search in the DFT code, 6 runs (69 atoms): 17 to 24 s each on one H100.", "search for sites and paths on the learned potential PET-MAD-S v1.6.0, corrected to the DFT points so far, 3 runs (69 atoms): 471 to 1,188 s each on 16 vCPUs (AMD EPYC, Intel Xeon).", "RPBE relaxation of a bulk metal in the DFT code (1 atoms): 8 s on 8 vCPUs (AMD EPYC).", "RPBE relaxation of a clean slab, 2 runs (68 atoms): 71 to 804 s each on 16 vCPUs (AMD EPYC 9755, Intel Xeon Platinum 8488C).", "RPBE single point of a clean slab, with the search for lower states, in the DFT code (68 atoms): 430 s on 16 vCPUs (Intel Xeon).", "RPBE states of a free atom in the DFT code (1 atoms): 16 s on 8 vCPUs (AMD EPYC).", "RPBE points that settle a minimum, and its search for lower states, in the DFT code, 2 runs (69 atoms): 50 to 59 s each on one H100.", "RPBE points that settle a saddle, and its search for lower states, in the DFT code (69 atoms): 62 s on one H100."]}